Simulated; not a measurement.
{"formula": "Cs3MoF6", "space_group": "Fm-3m", "property": "magnetic ground state among collinear orders", "method": {"name": "r²SCAN+U (U = 2.7 eV on Mo)", "program": "dft", "known_error": "On oxides and halides with a U in our tests, it told rightly whether a magnet has a net moment or is an antiferromagnet in 158 of 184, missed measured ordered moments by 0.3 μB on average, and gave an order to 10 of 11 that really have none. Its competing phases and elements may have used any of our builds. Put on one zero, their energies agreed within 0.13 meV per atom in nine of ten, but about one magnetic run in fifty ended in another state."}, "notes": ["The moments are spins alone, and a site's is that within a sphere whose radius is about 0.4 of its atom's shortest bond. That holds only a third to three quarters of a 4d or 5d ion's spin.", "The gap in r²SCAN+U may be too narrow, but a U on Mo or W can also open a gap in a crystal that is really a metal."], "caution": "Some of these results are doubtful; see the notes after them.", "values": {"magnetic_order": "ferromagnetic", "kind_of_order_is_decided_in_this_method": false, "net_moment_μB_per_formula_unit": 3.0, "magnetisation_T": 0.15, "site_moments_μB": {"Mo": 1.74, "F": 0.03}, "list_of_orders": [{"order": "spins opposed in half of the Mo–Mo pairs at 6.85 Å", "energy_meV_per_magnetic_atom": -0.2}, {"order": "spins opposed in 2/3 of the Mo–Mo pairs at 6.85 Å", "energy_meV_per_magnetic_atom": -0.1}, {"order": "parallel spins", "energy_meV_per_magnetic_atom": 0}, {"order": "no moments", "energy_meV_per_magnetic_atom": 3882}]}, "structure": {"cell": {"a": 9.687}, "sites": [["Cs", "4a", 0, 0, 0], ["Cs", "8c", 0.25, 0.25, 0.25], ["Mo", "4b", 0.5, 0.5, 0.5], ["F", "24e", 0.2871, 0, 0]], "relaxed_in": "r²SCAN+U (U = 2.7 eV on Mo)", "starting_structure": "a calculated one from the Open Quantum Materials Database"}, "ground_state": {"method": "r²SCAN+U", "program": "dft", "energy_above_hull_meV_per_atom": 0}, "notes_on_the_results": {"notes": ["By their coarse meshes of k-points, the list's energies can be several meV off.", "The lowest orders that were compared lie within 1 meV per magnetic atom of each other, so in this method the crystal would order only below about 10 K, if at all, unless other pairs of spins couple more strongly.", "The magnetic order is undecided, since the lowest states are too close to rank with confidence. One of them has opposed spins and no net moment, and the values are for another.", "No state is clearly lower than this one, of those found from four collinear starts. The list's distances and energies, per Mo, are from rougher runs with fewer k-points, on the structure relaxed from parallel spins. With the full k-points, and relaxed only where that promised a gain, the best other state lies 0.1 meV per Mo lower. That is so slight that parallel spins are shown by convention. The gap depends on the order: in r²SCAN+U and on the same k-points, another state, with opposed spins and no net moment, has a gap that is 0.07 eV wider. In the list, the state at +3882 is a metal."]}}